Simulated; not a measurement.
{"formula": "Zr3TiO8", "space_group": "I-42m", "property": "pair of antisites", "of": {"defect": "Ti and Zr on each other's sites", "charge": 0}, "method": {"name": "r²SCAN supercell, relaxed in a fixed cell", "program": "dft", "known_error": "It wasn't checked against measurement; in seven tests a larger cell changed it by up to 0.34 eV, and may change it by more where the two atoms aren't neighbours or leave their sites."}, "notes": ["Two nearby atoms of unlike elements, from among Ti and Zr, were exchanged in a supercell of 96 atoms that repeats every 10.1 Å, and all atoms were relaxed in the fixed cell.", "Only the neutral defect was calculated, though in a crystal with a gap a charged one may cost less.", "An element's sites are numbered in the order in which the structure lists them.", "The remaining notes are on the crystal's structure and ground state.", "In a wide-gap oxide of Ti, V, Nb, Ta, Mo or W, the gap in r²SCAN is typically 0 to 15% below the measured edge of absorption, by our tests."], "values": {"energy_to_exchange_two_nearby_atoms_eV": 0.42}, "structure": {"cell": {"a": 5.041, "c": 10.462}, "sites": [["Zr", "2a", 0, 0, 0], ["Zr", "4d", 0, 0.5, 0.25], ["Ti", "2b", 0, 0, 0.5], ["O", "8i", 0.2073, 0.2073, 0.1572], ["O", "8i", 0.2222, 0.2222, 0.4085]], "relaxed_in": "r²SCAN", "starting_structure": "a calculated one from the Materials Project"}, "ground_state": {"method": "r²SCAN", "program": "dft", "energy_above_hull_meV_per_atom": 22, "magnetic_order": "none"}, "notes_on_the_results": {"notes": ["The cheapest pair is Ti–Zr2 (3.63 Å), whose exchange takes 0.42 eV.", "The mean distance to the atoms that were nearest to each site goes from 1.85 to 2.01 Å with Zr on Ti's site (4 O) and from 2.05 to 1.88 Å with Ti on Zr2's site (4 O). The only distance that shortens by 0.4 Å or more, to under 3.6 Å, is O–O, from 3.62 to 3.10 Å.", "The crystal's gap in r²SCAN is 3.88 eV, and the swap leaves no level deep in it, and no free electrons or holes. Its empty levels lie down to about 0.1 eV under the conduction band.", "A learned potential (PET-OMat) gave DFT its first guesses, and found no other low minimum by pushing the atoms around this pair, leaving aside any in which it goes back. Also relaxed: Ti–Zr1 (3.56 Å), 1.01 eV higher."]}, "run_times": {"this_property": ["The learned potential PET-OMat, relaxations of a supercell with an antisite pair (96 atoms, 2 defect positions): 54 s on 16 vCPUs (Intel Xeon).", "r²SCAN relaxation in a fixed cell, 3 runs (96 atoms, 9 k-points, 6 steps): 47 to 70 s each on 16 vCPUs (AMD EPYC), summing to 2.9 min.", "r²SCAN single point, 5 runs (96 atoms): from 54 s to 67 s (both of those: 9 k-points, spin-polarised) on 16 vCPUs (AMD EPYC), summing to 5.0 min.", "r²SCAN single point, 2 runs (12 atoms): 8 s (72 k-points) and 9 s (128 k-points) on 4 vCPUs (AMD EPYC).", "Together these used 2.3 vCPU-hours.", "Its runs, timed or not, include those on the perfect crystal."]}}